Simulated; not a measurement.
{"formula": "Lu5Ir2", "space_group": "C2/c", "property": "plasma frequency and Fermi velocity", "method": {"name": "r²SCAN", "program": "The DFT code and BoltzTraP2 26.3.1", "known_error": "In our tests on 28 metals, its plasma frequencies missed the measured ones by 13% in the median and were mostly too high, most of all in the magnets Fe and FeSn, at 1.7 and 2.6 times the measured."}, "notes": ["BoltzTraP2 interpolated the bands from 3775 irreducible k-points. The sums over the Fermi surface are at 300 K, without spin–orbit coupling. The plasma frequency is Drude's, unscreened. All electrons are taken to have one mean free path λ, which isn't calculated. Correlations that make electrons heavier are left out."], "structure": {"cell": {"a": 15.126, "b": 6.372, "c": 7.064, "beta": 97.03}, "sites": [["Lu", "4e", 0, 0.0706, 0.25], ["Lu", "8f", 0.0908, 0.3773, 0.9201], ["Lu", "8f", 0.2212, 0.0646, 0.3186], ["Ir", "8f", 0.1087, 0.2195, 0.5715]], "relaxed_in": "r²SCAN", "starting_structure": "a measured one from the Crystallography Open Database"}, "values": {"plasma_frequency_eV": 1.87, "rms_fermi_velocity_1e5_m_per_s": 2.06, "resistivity_times_mean_free_path_1e-16_ohm_m2": 32.0, "lowest_plasma_frequency_eV": 1.52, "highest_plasma_frequency_eV": 2.1, "resistivity_times_mean_free_path_along_best_axis_1e-16_ohm_m2": 27.5, "resistivity_times_mean_free_path_along_worst_axis_1e-16_ohm_m2": 46.1}, "ground_state": {"method": "r²SCAN", "program": "dft", "energy_above_hull_meV_per_atom": 0, "magnetic_order": "none"}, "notes_on_the_results": {"notes": ["The plasma frequency is 2.10 eV at 11° from the normal to the ab plane, 1.95 along b and 1.52 at 11° from a, with a root mean square of 1.87. On their own k-mesh, these sums have 0.76 states per eV and atom at the Fermi level.", "The resistivity times λ is 27.5 × 10⁻¹⁶ Ω m² along b, 28.1 at 15° from the normal to the ab plane and 46.1 at 15° from a, with a harmonic mean of 32.0."]}, "run_times": {"this_property": ["r²SCAN single point with band energies, 14 runs (14 atoms, 144 k-points): from 25 s (bands at 69 k-points) to 1.7 min (bands at 755 k-points) on 16 vCPUs (AMD EPYC), summing to 17 min.", "BoltzTraP2, band interpolation and Boltzmann transport, 4 runs (14 atoms, 9 bands): from 3 s (69 irreducible k-points) to 9 s (1,357 irreducible k-points) on 4 vCPUs (AMD EPYC), summing to 19 s.", "BoltzTraP2, band interpolation and Boltzmann transport (14 atoms, 9 bands, 3,775 irreducible k-points): 3.4 min on 32 vCPUs (AMD EPYC).", "Together these used 6.4 vCPU-hours."]}}